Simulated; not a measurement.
{"formula": "La2MoO6", "space_group": "I4_1/acd", "property": "quasiparticle band gap", "method": {"name": "G₀W₀ from r²SCAN, without phonons or spin–orbit coupling, but for the values that name the coupling", "program": "dft", "known_error": "In our tests on 47 oxides of early transition metals, G₀W₀ from r²SCAN was nearly always too wide: by 0.3 eV on average against ten band gaps, and by 1.2 against 37 edges of absorption. With Ti, V or Cr that is probably partly because our basis is incomplete."}, "notes": ["r²SCAN puts the empty f levels of La among the d levels and mixes the two, which GW on fixed orbitals can't undo. Where those states form the conduction bottom, the gap can come out too wide. In our tests on eleven such crystals, a start from HSE06 gave from 0.7 eV less to 0.5 more than one from r²SCAN, and 0.2 less in the median, where in other wide gaps it gives 0.2 to 0.5 more.", "For the gap with spin–orbit coupling, each band edge is moved as the coupling moves it in r²SCAN.", "Excitons absorb light below this gap: by some tens of meV in a covalent semiconductor, by up to several tenths of an eV in an oxide, and by 1 to 4 eV where molecular ions or separate groups, such as NO₂⁻ or VO₄³⁻, hold them.", "The DFT code gives the quasiparticle levels, and our own scripts extrapolate them in plane waves and k-points and interpolate them onto a denser mesh of k-points.", "Coordinates of k are in the reciprocal axes of the conventional cell."], "structure": {"origin_choice": 2, "cell": {"a": 5.8, "c": 32.116}, "sites": [["La", "16d", 0, 0.25, 0.0385], ["Mo", "8a", 0, 0.25, 0.375], ["O", "16e", 0.2439, 0, 0.25], ["O", "32g", 0.1667, 0.0816, 0.8398]], "relaxed_in": "r²SCAN", "starting_structure": "a calculated one from the Materials Project"}, "values": {"band_gap_eV": 4.77, "gap_type": "indirect", "valence_top_at": "zone-boundary point k = (0.5, 0, 0.5)", "conduction_bottom_at": "zone-boundary point k = (0, 0, 1)", "least_direct_gap_eV": 4.89, "least_direct_gap_at": "zone-boundary point k = (0, 0, 1)", "numerical_error_eV": 0.07, "quasiparticle_weight_at_valence_top": 0.76, "quasiparticle_weight_at_conduction_bottom": 0.79, "gap_between_the_same_states_in_r²SCAN_eV": 3.07, "gap_between_the_same_states_with_bare_exchange_eV": 12.9, "band_gap_with_spin_orbit_eV": 4.76, "least_direct_gap_with_spin_orbit_eV": 4.88}, "measured": ["Measured: optical gap 3.65 eV (at an unstated temperature, by reflection spectroscopy, on a powder)."], "ground_state": {"method": "r²SCAN", "program": "dft", "energy_above_hull_meV_per_atom": 0, "band_gap_eV": 3.05, "magnetic_order": "none"}, "notes_on_the_results": {"notes": ["On 25 k-points, with the screening and the empty bands cut off at 100 eV, G₀W₀'s gap is an unconverged 4.62 eV. Extrapolating the mesh, from 9 and 25 points, changes that by 0.00 eV. Extrapolating the basis, by runs with harder PAW files and cutoffs of up to 260 eV on a coarser mesh, and by a remainder that is fitted to higher cutoffs in small cells, changes it by +0.15 eV. An edge lies between the mesh's points, where the correction is interpolated. The numerical error is about ±0.07 eV, mostly from the basis.", "Spin–orbit coupling changes r²SCAN's gap by under 0.02 eV."]}, "run_times": {"this_property": ["G₀W₀@r²SCAN quasiparticle energies with their ground state, 2 runs (36 atoms): 57 s (9 k-points, 1,371 bands, 100 eV screening cutoff) and 58 s (1 k-point, 2,744 bands, 165 eV screening cutoff) on 16 vCPUs (AMD EPYC).", "G₀W₀@r²SCAN quasiparticle energies with their ground state, 2 runs (36 atoms): 84 s (25 k-points, 1,371 bands, 100 eV screening cutoff) and 1.7 min (1 k-point, 5,287 bands, 260 eV screening cutoff) on 60 vCPUs (Intel Xeon).", "G₀W₀@r²SCAN quasiparticle energies with their ground state, 2 runs (36 atoms, 1 k-point): 31 s (1,371 bands, 100 eV screening cutoff) and 62 s (1,464 bands, 105 eV screening cutoff) on 4 vCPUs (AMD EPYC).", "r²SCAN single point with band energies, 2 runs (36 atoms, 25 k-points, bands at 2 k-points): 14 to 16 s each on 4 vCPUs (AMD EPYC).", "r²SCAN+SOC single point with band energies (36 atoms, 25 k-points, with a search for the band edges over many further k-points): 41 s on 16 vCPUs (AMD EPYC).", "Together these used 3.9 vCPU-hours."]}}